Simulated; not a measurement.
{"title": "CH₃Cl breaking its C–Cl bond, on bare Si(100), with buckled dimers (p(2×2))", "sort": "an etchant's dissociation", "process": "chemical etching, by neutral molecules or atoms in a vacuum, with no ions, light or solvent", "equation": "the surface + CH₃Cl(g) → CH₃ (on 1 Si) + Cl (on 1 Si)", "notation": "A star marks an atom that is bound to the rest of the solid, a dot a dangling bond, and (g) one molecule or atom in the gas.", "surface": "bare Si(100), with buckled dimers (p(2×2)).", "molecules": ["CH₃Cl, chloromethane"], "series": [{"series": "A molecule breaks one of its bonds on a bare surface (the surface: bare Si(100), with buckled dimers (p(2×2)))", "what_changes": "the etchant", "here": "CH₃Cl"}, {"series": "A molecule breaks one of its bonds on a bare surface (the etchant: CH₃Cl)", "what_changes": "the surface and its site", "here": "bare Si(100), with buckled dimers (p(2×2))"}], "method": {"slab": "The slab was cut from the bulk crystal, with 7 atomic layers and an H-capped back. The lowest 2 layers and their H are held. For this record DFT relaxed all but the 32 held atoms of the slab's 72 (Si₅₆H₁₆), in a periodic cell of 10.87 by 10.87 Å at 90° (1.18 nm²) that is 25 Å high.", "dft": "Plane-wave PAW DFT, with a cutoff of 510 eV (around which the plane waves fade out), a 2×2 mesh of k-points shifted from Γ by 0.5 and 0.5 of a step, Gaussian smearing of 0.01 eV and a dipole correction. Each gas is one molecule in a box, at the same cutoff. Structures were converged on r²SCAN+rVV10's own forces, to 0.03 eV/Å unless a doubt says otherwise, by our optimiser, in which a learned potential only chooses the next point. Each energy is then a single point with a search for lower electronic states, magnetic ones included. The values in HSE06-D3(BJ), rev-vdW-DF2 and RPBE are such single points on r²SCAN+rVV10's structures, and not those methods' own minima or saddles. RPBE has no dispersion term, so can put a state that dispersion binds, as it does a large adsorbed molecule, far too high.", "search": "Paths were searched with the potential PET-MAD (PET-MAD-S 1.6, learned from r²SCAN without spin), with D3(BJ) added. From 8 choices of reacting atoms it relaxed 112 poses with the bonds half made, tried to climb from 17 of them to saddles, and drove the bonds from 10 other starts, and found 16 paths, repeats included. The choices were of these sorts: with only Cl drawn to Si; with Cl drawn to Si and C to Si. 4 of the lowest paths were then tried in DFT. The record gives one that runs downhill from the gas if there is one, and otherwise the lowest, preferring those without side reactions. Each saddle has a negative curvature in DFT, and was followed down on both sides. A lower path, or another reaction altogether, may exist. Any barrier between the gas and the path's start wasn't searched for in DFT. Beside those counts, a second search from 40 new starts, with another learned potential, offered DFT no further path. The lowest product was sought from poses of the whole gas, and then by 387 relaxations in another learned potential, with the fragments set down at random sites or as in like cases' products. DFT relaxed 4 of the forms that those searches gave. The times that are listed leave out those searches' runs on the potentials.", "zero_point_terms": "They are harmonic, from the vibrations of 12 atoms at and around the reacting bonds, with all the others held.", "warnings": "The optimiser's points go through the program's interface for dynamics, which can warn of a trajectory's energy whenever the search jumps to an unrelated structure. A real change of electronic state at a given structure shows against its single point, and is then listed as a doubt."}, "known_errors": ["This sort of step hasn't been checked against measurements. Where 17 saddles from the same search were set against experiments, mostly for small molecules on silicon and metals, r²SCAN+rVV10's energy from the gas was off by 0.38 eV on average (70% of their mean size), and too low in 16.", "In a random 44 steps with a whole barrier, a harder search from another seed moved that by a mean 0.04 eV (3%), and lowered no highest saddle by over 0.05 eV, but in two it found only a barrier 0.3 or 0.5 eV (5 or 48%) higher. Of eight with a partial or stray path, it lowered one by 1.05 eV (75% of those barriers' mean). Of 11 with no barrier, it gave a saddle in one. ", "Energies are electronic ones, extrapolated to no smearing, with no zero-point, thermal or entropy terms and no spin–orbit coupling. They hold for this slab and coverage, and the slab's size wasn't varied for this case.", "The usual search tries only some starts, at nearby pairs of sites, so for a dissociation it can miss a much easier route, such as an attack from another side or by a farther atom."], "doubts": ["The p(2×2) buckling stands in for the real face's closely related c(4×2).", "Some of these results are doubtful; see the notes after them."], "reacting_bonds": {"mechanism_searched": "One C–Cl bond parts. The halves were drawn towards open atoms of the surface, but are free to end anywhere, or to part further.", "site_and_mechanism": "with Cl drawn to Si and C to Si", "bonds_to_break": ["Cl77–C73"], "pairs_that_the_search_drew_together": ["Si50–Cl77", "Si53–C73"]}, "outcome": "One saddle was found on the path. The lowest product found with no other bond of the gas parted is another form of CH₃ (on 1 Si) + Cl (on 1 Si).", "values": [{"quantity": "barrier", "definition": "The energy of the saddle less that of the path's start.", "eV": {"r²SCAN+rVV10": 0.15, "HSE06-D3(BJ)": 0.25, "rev-vdW-DF2": 0.13, "RPBE": 0.2}, "agreement": "The slab's 3 methods with dispersion span 0.12 eV, or 80% of r²SCAN+rVV10's value.", "zero_point_term_to_add_eV": {"r²SCAN+rVV10": -0.04}}, {"quantity": "saddle's energy from the gas", "definition": "The energy of the saddle less that of the reactants apart. It's negative where the saddle lies below the gas's level.", "eV": {"r²SCAN+rVV10": -0.53, "HSE06-D3(BJ)": -0.45, "rev-vdW-DF2": -0.46, "RPBE": 0.2}, "agreement": "The slab's 3 methods with dispersion agree on the sign, and span 0.08 eV, or 15% of r²SCAN+rVV10's value. RPBE, without dispersion, has the opposite sign to r²SCAN+rVV10.", "zero_point_term_to_add_eV": {"r²SCAN+rVV10": 0.0}}, {"quantity": "reverse barrier", "definition": "The energy of the saddle less that of the path's end.", "eV": {"r²SCAN+rVV10": 2.78, "HSE06-D3(BJ)": 2.77, "rev-vdW-DF2": 2.56, "RPBE": 2.75}, "agreement": "The slab's 3 methods with dispersion span 0.22 eV, or 8% of r²SCAN+rVV10's value.", "zero_point_term_to_add_eV": {"r²SCAN+rVV10": -0.01}}, {"quantity": "adsorption energy", "definition": "The energy of the path's start less that of the reactants apart. It's negative where the gas binds, before it reacts. Only places near the reacting sites were searched.", "eV": {"r²SCAN+rVV10": -0.68, "HSE06-D3(BJ)": -0.7, "rev-vdW-DF2": -0.59, "RPBE": 0.0}, "agreement": "The slab's 3 methods with dispersion agree on the sign, and span 0.11 eV, or 16% of r²SCAN+rVV10's value.", "zero_point_term_to_add_eV": {"r²SCAN+rVV10": 0.04}}, {"quantity": "reaction energy", "definition": "The energy of the path's end less that of the reactants apart. It's negative where the step releases energy. The product is the minimum in which this path ends, and may not be the lowest.", "eV": {"r²SCAN+rVV10": -3.3, "HSE06-D3(BJ)": -3.22, "rev-vdW-DF2": -3.02, "RPBE": -2.55}, "agreement": "The slab's 3 methods with dispersion agree on the sign, and span 0.28 eV, or 8% of r²SCAN+rVV10's value. RPBE, without dispersion, has the same sign as r²SCAN+rVV10.", "zero_point_term_to_add_eV": {"r²SCAN+rVV10": 0.01}}, {"quantity": "reaction energy to the lowest product found", "definition": "The energy of the same bond's splitting, to the lowest product of a separate search over sites and conformers, which a learned potential proposed and DFT relaxed. No path to that product was calculated. This case's series take this value. In it C73 is bonded to H76, H75, H74 and Si53; Cl77 is bonded to Si50.", "eV": {"r²SCAN+rVV10": -3.68, "HSE06-D3(BJ)": -3.63, "rev-vdW-DF2": -3.36, "RPBE": -2.9}, "agreement": "The slab's 3 methods with dispersion agree on the sign, and span 0.32 eV, or 9% of r²SCAN+rVV10's value. RPBE, without dispersion, has the same sign as r²SCAN+rVV10."}], "rate_constants": {"about": "log₁₀ of rates in s⁻¹ over one saddle at one site, by harmonic transition-state theory. Each takes its method's energies, and r²SCAN+rVV10's quantum vibrations of the atoms that the zero-point terms cover, with those under 50 cm⁻¹ raised to that. The spread is that of the methods with dispersion. It isn't the whole error, since tunnelling, other paths, anharmonic motion and the other atoms' entropy are left out. None is given where a barrier is too low for the theory, or from a molecule that the method binds by under 3kT. They haven't been checked against measurements, and aren't rates of growth or etching.", "tables": [{"of": "From the gas over the saddle. It's for a free site and an ideal gas at 1 Torr, and holds while adsorbed molecules mostly desorb again. None is given where they would mostly fill the site.", "rates": [{"celsius": 600, "log10_per_second": {"r²SCAN+rVV10": null, "HSE06-D3(BJ)": 4.5, "rev-vdW-DF2": 4.6, "RPBE": 0.8}}]}, {"of": "From the path's start over the saddle. The molecule can desorb instead, so this doesn't rank gases by how readily they react.", "rates": [{"celsius": 25, "log10_per_second": {"r²SCAN+rVV10": 10.4, "HSE06-D3(BJ)": 8.8, "rev-vdW-DF2": 10.7, "RPBE": null}, "spread_in_decades": 1.9}, {"celsius": 250, "log10_per_second": {"r²SCAN+rVV10": 11.3, "HSE06-D3(BJ)": 10.4, "rev-vdW-DF2": 11.5, "RPBE": null}, "spread_in_decades": 1.1}, {"celsius": 600, "log10_per_second": {"r²SCAN+rVV10": 11.9, "HSE06-D3(BJ)": 11.3, "rev-vdW-DF2": 11.9, "RPBE": null}, "spread_in_decades": 0.6}]}, {"of": "Backwards from the path's end over the saddle.", "rates": [{"celsius": 25, "log10_per_second": {"r²SCAN+rVV10": -34.5, "HSE06-D3(BJ)": -34.3, "rev-vdW-DF2": -30.8, "RPBE": -33.9}, "spread_in_decades": 3.7}, {"celsius": 250, "log10_per_second": {"r²SCAN+rVV10": -14.2, "HSE06-D3(BJ)": -14.1, "rev-vdW-DF2": -12.2, "RPBE": -13.9}, "spread_in_decades": 2.0}, {"celsius": 600, "log10_per_second": {"r²SCAN+rVV10": -3.5, "HSE06-D3(BJ)": -3.4, "rev-vdW-DF2": -2.2, "RPBE": -3.3}, "spread_in_decades": 1.3}]}]}, "notes": ["In the potential, 1 of the 16 paths that were found reached the product with no saddle.", "HSE06-D3(BJ)'s values are less sure, since the program warned of the surface before the step, the path's start, the saddle and the path's end (dispersion reference change)."], "states": {"about": "All of these are r²SCAN+rVV10's, unless a key names another method. An atom's number is its place in the cell, and a bonded neighbour is any atom within about 1.3 times the sum of the covalent radii, which at a saddle can be a mere contact. Energies count from the surface before the step, with any arriving gas far away. An imaginary wavenumber is from DFT's curvature along a direction that the optimiser's model gave, so its size is a lower limit. Stiff vibrations are the harmonic ones above 1300 cm⁻¹, of the atoms around the reacting bonds alone. Bader's charges are left out where their basins were doubtful, and on a slab with covalent bonds between like atoms, where their signs can mislead. Löwdin's are on another scale, and are too positive by the electrons that their orbitals miss, as their mean shows. A slab's gap and edges are those of the whole thin slab at its k-points, surface states and underside included, so they aren't the material's own. Those points omit Γ, so they can overstate even the slab's gap, and serve only to compare states. Where a molecule has no bound empty level, its LUMO is a state of its box. The dipole is the whole cell's, and is positive where its positive end is on top.", "in_order": [{"state": "the surface before the step", "is": "a minimum", "bonded_neighbours_Å": {"Si50": "Si53 2.34, Si41 2.38, Si42 2.38", "Si53": "Si45 2.33, Si44 2.33, Si50 2.34"}, "loewdin_charges_e": {"Si50": -0.12, "Si53": 0.24, "mean of all atoms": 0.04}, "gap_eV": {"r²SCAN+rVV10": 0.45, "HSE06-D3(BJ)": 0.81}, "band_edges_from_the_vacuum_eV": {"r²SCAN+rVV10": {"highest_filled": -5.35, "lowest_empty": -4.9}, "HSE06-D3(BJ)": {"highest_filled": -5.51, "lowest_empty": -4.7}}, "dipole_e_Å": -0.23}, {"state": "the arriving gas", "is": "a molecule of CH₃Cl", "lengths_Å": {"Cl77–C73": 1.78}, "stiff_vibrations_per_cm": [1375, 1478, 1480, 3066, 3168, 3169], "bonded_neighbours_Å": {"C73": "H76 1.09, H75 1.09, H74 1.09, Cl77 1.78", "Cl77": "C73 1.78"}, "loewdin_charges_e": {"C73": -0.39, "Cl77": -0.08, "mean of all atoms": 0.05}, "homo_lumo_gap_eV": {"r²SCAN+rVV10": 7.02, "HSE06-D3(BJ)": 7.53}}, {"state": "the path's start", "is": "a minimum", "energy_eV": -0.68, "lengths_Å": {"Cl77–C73": 1.82, "Si50–Cl77": 3.51, "Si53–C73": 3.3}, "stiff_vibrations_per_cm": [1321, 1444, 1445, 3065, 3188, 3196], "bonded_neighbours_Å": {"Si50": "Si41 2.39, Si42 2.39, Si53 2.39", "Si53": "Si45 2.36, Si44 2.36, Si50 2.39, Cl77 2.38", "C73": "H74 1.08, H75 1.09, H76 1.09, Cl77 1.82", "Cl77": "C73 1.82, Si53 2.38"}, "loewdin_charges_e": {"Si50": -0.19, "Si53": 0.26, "C73": -0.39, "Cl77": 0.17, "mean of all atoms": 0.04}, "gap_eV": {"r²SCAN+rVV10": 0.59, "HSE06-D3(BJ)": 0.94}, "dipole_e_Å": 0.14, "other_bonds_since_the_reactants": "Si53–Cl77 formed"}, {"state": "the saddle", "is": "a saddle", "energy_eV": -0.53, "lengths_Å": {"Cl77–C73": 2.08, "Si50–Cl77": 3.6, "Si53–C73": 3.33}, "imaginary_wavenumber_per_cm": 392, "stiff_vibrations_per_cm": [1390, 1398, 3100, 3285, 3288], "bonded_neighbours_Å": {"Si50": "Si42 2.39, Si41 2.39, Si53 2.41", "Si53": "Cl77 2.26, Si45 2.37, Si44 2.37, Si50 2.41", "C73": "H75 1.08, H76 1.08, H74 1.08, Cl77 2.08", "Cl77": "C73 2.08, Si53 2.26"}, "loewdin_charges_e": {"Si50": -0.17, "Si53": 0.28, "C73": -0.38, "Cl77": 0.01, "mean of all atoms": 0.04}, "gap_eV": {"r²SCAN+rVV10": 0.53, "HSE06-D3(BJ)": 0.88}, "dipole_e_Å": 0.05}, {"state": "the path's end", "is": "a minimum", "energy_eV": -3.3, "lengths_Å": {"Cl77–C73": 3.85, "Si50–Cl77": 3.73, "Si53–C73": 5.18}, "stiff_vibrations_per_cm": [1441, 1444, 3031, 3120, 3122], "bonded_neighbours_Å": {"Si50": "Si41 2.38, Si42 2.38, Si53 2.45", "Si53": "Cl77 2.10, Si44 2.36, Si45 2.36, Si50 2.45", "C73": "H75 1.09, H76 1.09, H74 1.09, Si56 1.89", "Cl77": "Si53 2.10"}, "loewdin_charges_e": {"Si50": -0.15, "Si53": 0.37, "C73": -0.72, "Cl77": -0.27, "mean of all atoms": 0.04}, "gap_eV": {"r²SCAN+rVV10": 0.3, "HSE06-D3(BJ)": 0.61}, "dipole_e_Å": -0.17, "other_bonds_since_the_reactants": "Si53–Cl77 and Si56–C73 formed"}]}, "structures": {"about": "Positions in Å of the reacting groups and the atoms that hold them, with the vacuum along +z. The minima and saddles are r²SCAN+rVV10's. The slab is periodic in its plane, so two bonded atoms may be printed a cell apart.", "the path's start": "Si41 4.23 6.81 13.75; Si42 6.79 9.36 13.75; Si44 6.65 4.11 13.75; Si45 9.48 6.94 13.75; Si50 5.83 7.76 15.25; Si53 7.48 6.11 14.70; Si56 11.37 2.23 15.18; C73 9.30 4.33 16.80; H74 9.55 4.02 17.80; H75 8.86 3.52 16.22; H76 10.13 4.80 16.29; Cl77 8.00 5.60 16.96", "the saddle": "Si41 4.24 6.81 13.77; Si42 6.78 9.35 13.77; Si44 6.66 4.13 13.75; Si45 9.46 6.93 13.75; Si50 5.86 7.73 15.27; Si53 7.53 6.06 14.80; Si56 11.32 2.26 15.14; C73 9.57 4.02 16.45; H74 9.85 3.70 17.45; H75 8.94 3.35 15.88; H76 10.26 4.66 15.92; Cl77 8.13 5.46 16.89", "the path's end": "Si41 4.26 6.82 13.79; Si42 6.77 9.33 13.79; Si44 6.68 4.15 13.76; Si45 9.44 6.91 13.76; Si50 5.89 7.69 15.28; Si53 7.61 5.98 14.94; Si56 11.36 2.23 14.99; C73 11.03 2.56 16.81; H74 11.61 1.89 17.45; H75 9.97 2.41 17.03; H76 11.28 3.59 17.06; Cl77 8.31 5.28 16.79"}, "notes_on_the_results": {"doubts": ["The program warned of the lowest product in HSE06-D3(BJ) (dispersion reference change)."]}, "run_times": ["search for the step's paths with the learned potential PET-MAD and D3(BJ) (77 atoms): 1,558 s on 16 vCPUs (Intel Xeon).", "starts for a second search with the learned potential PET-MAD and D3(BJ) (77 atoms): 179 s on 8 vCPUs (Intel Xeon).", "searches for saddles and their ends with a learned potential, and not DFT (77 atoms): 128 s on one shared H100.", "r²SCAN+rVV10 relaxation, with the learned potential PET-MAD choosing the steps, 8 runs (72 to 77 atoms): 41 to 137 s each on 16 vCPUs (AMD EPYC, AMD EPYC 9755, Intel Xeon, Intel Xeon Platinum 8488C).", "r²SCAN+rVV10 single point, with a search for lower electronic states, 11 runs (72 to 77 atoms): 57 to 130 s each on 16 vCPUs (AMD EPYC, AMD EPYC 9755, Intel Xeon, Intel Xeon 6975P-C).", "r²SCAN+rVV10 relaxation of a molecule in the DFT code, with the learned potential PET-MAD choosing the steps (5 atoms): 14 s on 8 vCPUs (AMD EPYC).", "r²SCAN+rVV10 single point of a molecule in the DFT code, with a search for lower electronic states (5 atoms): 18 s on 8 vCPUs (AMD EPYC).", "r²SCAN+rVV10 search for saddles and their ends in the DFT code, with the learned potential PET-MAD choosing the steps (77 atoms): 623 s on 16 vCPUs (AMD EPYC).", "rev-vdW-DF2 single point, with a search for lower electronic states, 2 runs (72 to 77 atoms): 92 to 155 s each on 16 vCPUs (Intel Xeon, Intel Xeon 6975P-C).", "RPBE single point, with a search for lower electronic states, 2 runs (72 to 77 atoms): 50 to 86 s each on 16 vCPUs (AMD EPYC 9755, Intel Xeon).", "HSE06-D3(BJ) single point, with a search for lower electronic states (77 atoms): 16 s on one H100.", "rev-vdW-DF2 single point of a molecule in the DFT code, with a search for lower electronic states (5 atoms): 15 s on 8 vCPUs (AMD EPYC).", "RPBE single point of a molecule in the DFT code, with a search for lower electronic states (5 atoms): 9 s on 8 vCPUs (AMD EPYC).", "HSE06-D3(BJ) single point of a molecule in the DFT code, with a search for lower electronic states (5 atoms): 23 s on 8 vCPUs (Intel Xeon).", "HSE06-D3(BJ) single point, with a search for lower electronic states (72 atoms): 11 s on one H200.", "rev-vdW-DF2 single points on 3 structures in the DFT code, with a search for lower electronic states (77 atoms): 167 s on 16 vCPUs (AMD EPYC).", "RPBE single points on 3 structures in the DFT code, with a search for lower electronic states (77 atoms): 1,174 s on 16 vCPUs (Intel Xeon).", "HSE06-D3(BJ) single points on 3 structures in the DFT code, with a search for lower electronic states (77 atoms): 567 s on 16 vCPUs (AMD EPYC).", "r²SCAN+rVV10 force constants by finite differences in the DFT code, 4 runs (72 to 77 atoms): 482 to 876 s each on 16 vCPUs (AMD EPYC 9755, Intel Xeon 6975P-C).", "r²SCAN+rVV10 force constants by finite differences in the DFT code (5 atoms): 63 s on 8 vCPUs (AMD EPYC)."]}